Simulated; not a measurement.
{"material": "amorphous Ta₅₈Pb₃₁Ge₁₁ oxide", "family": "optical oxide films and glasses", "design": {"base": "Ta", "second": "Ge", "second_percent": 11, "third": "Pb", "third_percent": 31, "fourth": null, "fourth_percent": 0}, "nominal_atomic_percent": {"Ge": 3.69, "O": 66.44, "Pb": 10.4, "Ta": 19.46}, "method": "One cell of this glass, which learned potentials quenched from the melt and DFT then relaxed. One cell's values scatter about the glass's. Springs kept the hot anions from pairing. So fast a quench leaves more disorder than a real glass has, and the composition may really crystallise or unmix. VASP then calculated the cells in r²SCAN+rVV10 at one k-point, without spin. A cell counts as relaxed if no force is over 0.15 eV/Å. A learned potential proposes how the ions follow a strain or a field, and directions in which it slides are pinned. That can leave one cell's modulus a fifth too high. The moduli are Voigt's averages, an upper bound. Neighbours are counted within 1.32 times the cation's usual distance to its three nearest anions, and their means are over the cations. The mean bond length averages each kind of bond's median. The formation energy is from the elements' crystals and molecules, whose runs had their own cutoff and k-meshes, with no correction. The electrons' responses are plain r²SCAN's. The spectrum is of independent electrons on a finer mesh, with the empty bands raised by HSE06's shift. Tauc's line is fitted where α is 30,000 to 200,000 per cm, and no gap is given where it ends well below the cells' lowest transitions. The index is at 633 nm, from ε∞ in a finite field, with that spectrum's dispersion.", "check_against_measurements": {"summary": "Against measurements on dense films and bulk glasses of oxides and oxynitrides, this method's mean error, and its root-mean-square error in a change, were: density 1% low and 5% (45 cases); Young's modulus 18% low and 21% (29 cases); index 1% high and 3% (34 cases); dielectric constant κ 3% low and 37% (76 cases); Tauc gap 13% low and 23% (31 cases, and 1 with no value). Over amorphous materials of all sorts, they were 1% high and 2% for 50 bond lengths, and 1% high and 13% for 53 coordination numbers. No formation energy or thermal conductivity was compared.", "properties": {"density": {"bar": "met", "least_change_taken_as_resolved": "12%"}, "Young's modulus": {"bar": "missed, with an error in a change of 21% (23% among films), against a bar of 11% and 64% for predicting no change", "least_change_taken_as_resolved": "26%"}, "refractive index": {"bar": "missed, with an error in a change of 4.1% among films, against a bar of 3.5% and 19% for predicting no change", "least_change_taken_as_resolved": "7%"}, "dielectric constant κ": {"bar": "missed, with an error in a change of 37% (45% among films), against a bar of 15% and 90% for predicting no change", "least_change_taken_as_resolved": "57%"}, "Tauc gap": {"bar": "missed, with an error in a change of 23%, against a bar of 9% and 39% for predicting no change", "least_change_taken_as_resolved": "26%"}, "mean bond length": {"bar": "missed, with an error in a change of 2.7% among films, against a bar of 2% and 22% for predicting no change", "least_change_taken_as_resolved": "4%"}, "mean coordination number": {"bar": "missed, with an error in a change of 13% (15% among films), against a bar of 10% and 69% for predicting no change", "least_change_taken_as_resolved": "17%"}}}, "atoms_in_the_cell": {"Ge": 4, "O": 69, "Pb": 11, "Ta": 20}, "density_g_per_cm3": 7.328, "youngs_modulus_gpa": 46.899, "mean_coordination": 5.4, "mean_bond_length_angstrom": 2.118, "formation_energy_ev_per_atom": -2.527, "static_dielectric_constant": 14.762, "refractive_index": 2.069, "tauc_gap_ev": 4.3, "bulk_modulus_gpa": 34.468, "shear_modulus_gpa": 18.417, "electronic_dielectric_constant": 4.094, "hse06_gap_between_levels_at_gamma_ev": 3.962, "failures": [], "structure_from_the_learned_potential": {"cubic_cell_side_angstrom": 11.987, "positions_angstrom": {"Ge": [[1.148, 10.597, 6.747], [8.172, 0.232, 3.621], [2.665, 7.34, 5.24], [11.5, 4.949, 11.702]], "O": [[9.124, 5.7, 5.784], [11.331, 1.451, 9.431], [2.285, 5.966, 1.644], [9.965, 11.664, 3.476], [2.378, 11.004, 2.255], [6.091, 4.203, 10.403], [7.13, 2.753, 7.394], [5.385, 1.374, 10.48], [8.282, 8.786, 9.136], [0.138, 8.131, 1.111], [5.641, 2.494, 1.509], [7.151, 6.513, 0.494], [10.223, 3.691, 11.919], [1.24, 4.595, 11.684], [4.404, 6.782, 0.279], [3.987, 3.772, 11.941], [9.052, 9.926, 1.72], [11.509, 5.376, 1.547], [6.433, 5.111, 6.053], [7.059, 11.194, 9.999], [6.714, 1.414, 3.913], [11.875, 10.809, 1.037], [6.678, 7.886, 4.252], [1.383, 6.67, 4.203], [9.317, 11.524, 11.704], [11.609, 4.59, 9.79], [7.683, 2.668, 11.859], [3.618, 4.306, 6.984], [10.72, 1.336, 1.115], [3.621, 11.882, 11.749], [4.638, 4.151, 3.593], [5.489, 8.423, 7.543], [3.341, 8.772, 4.516], [8.072, 8.091, 6.599], [2.138, 9.581, 11.973], [3.096, 5.918, 10.087], [9.658, 8.466, 4.251], [0.455, 10.376, 5.199], [5.25, 2.608, 5.413], [4.301, 11.131, 9.136], [9.525, 3.719, 8.003], [7.768, 5.87, 8.182], [9.847, 11.121, 9.002], [8.414, 5.978, 3.374], [8.397, 0.823, 1.93], [2.301, 7.432, 6.929], [2.881, 10.504, 6.948], [7.131, 10.789, 3.343], [10.55, 6.397, 11.285], [11.21, 4.78, 4.076], [3.624, 1.334, 3.375], [9.043, 3.461, 2.54], [6.27, 7.152, 9.941], [1.618, 3.695, 3.163], [8.317, 0.447, 5.423], [1.475, 1.311, 1.067], [6.218, 11.392, 0.6], [0.163, 9.852, 8.068], [5.745, 0.215, 6.68], [7.625, 9.157, 11.727], [5.026, 9.415, 11.031], [0.646, 11.123, 10.612], [8.554, 3.314, 5.301], [0.42, 3.342, 7.378], [0.75, 0.204, 7.547], [0.828, 7.897, 10.19], [4.032, 6.232, 4.994], [10.452, 9.189, 10.837], [5.899, 8.661, 1.652]], "Pb": [[3.648, 0.623, 7.65], [10.222, 10.387, 5.446], [2.477, 8.685, 2.173], [9.955, 7.416, 1.307], [3.391, 8.864, 8.725], [8.021, 5.213, 10.708], [1.948, 5.405, 8.163], [5.293, 9.576, 5.345], [10.858, 7.471, 9.238], [1.353, 1.392, 3.281], [5.915, 6.367, 2.582]], "Ta": [[6.787, 1.51, 5.989], [4.714, 4.574, 5.572], [9.426, 4.526, 4.09], [8.655, 10.326, 10.377], [5.091, 2.342, 3.27], [10.2, 11.483, 1.457], [8.08, 4.388, 6.961], [9.204, 2.464, 0.976], [0.958, 5.326, 2.857], [2.991, 5.338, 11.82], [0.354, 9.092, 11.522], [5.189, 11.351, 10.77], [7.079, 7.71, 8.228], [1.948, 11.594, 0.581], [11.678, 11.554, 9.07], [11.219, 3.182, 8.669], [5.692, 2.841, 11.538], [7.11, 10.092, 1.518], [8.359, 7.377, 4.875], [5.898, 7.789, 11.687]]}}, "structure_relaxed_by_dft": {"cubic_cell_side_angstrom": 11.822, "positions_angstrom": {"Ge": [[1.244, 9.834, 6.591], [7.974, 0.194, 3.599], [2.402, 7.225, 5.064], [11.128, 4.881, 11.63]], "O": [[9.153, 5.631, 5.547], [11.336, 1.182, 9.394], [2.502, 6.153, 1.771], [9.772, 11.501, 3.455], [2.278, 11.095, 2.397], [5.763, 4.289, 10.455], [7.301, 2.776, 7.393], [5.122, 1.462, 10.261], [8.338, 8.694, 8.962], [11.664, 7.854, 1.029], [5.67, 2.838, 1.646], [7.247, 6.427, 0.114], [9.928, 3.527, 11.673], [1.023, 4.892, 0.358], [4.405, 6.648, 0.009], [3.706, 3.661, 0.215], [8.896, 9.802, 1.62], [10.852, 5.241, 1.66], [6.499, 5.217, 6.245], [6.979, 11.201, 9.657], [6.603, 1.417, 3.944], [11.739, 10.589, 1.14], [6.47, 7.782, 4.27], [1.223, 6.364, 4.098], [9.272, 11.464, 11.469], [11.721, 4.281, 9.935], [7.427, 2.483, 11.564], [3.838, 4.004, 7.311], [10.538, 1.354, 1.273], [3.648, 11.634, 11.645], [4.543, 4.394, 3.876], [5.657, 8.489, 7.273], [3.389, 8.274, 4.03], [8.254, 7.979, 6.41], [2.119, 9.283, 0.433], [2.759, 5.358, 9.947], [9.432, 8.479, 3.992], [0.422, 10.182, 5.075], [5.341, 2.736, 5.462], [4.015, 11.049, 8.945], [9.84, 3.647, 7.774], [8.111, 5.851, 8.089], [9.683, 11.091, 8.652], [8.428, 5.925, 3.185], [8.129, 0.652, 1.839], [1.602, 7.978, 6.412], [2.996, 10.222, 6.587], [6.924, 10.594, 3.28], [10.193, 6.237, 10.971], [11.223, 4.399, 3.98], [3.585, 1.584, 3.367], [8.694, 3.313, 2.448], [6.144, 7.07, 9.533], [1.668, 3.681, 2.769], [8.197, 0.331, 5.406], [1.411, 1.307, 0.848], [6.134, 11.35, 0.419], [0.058, 9.381, 7.929], [5.66, 0.28, 6.69], [7.578, 9.134, 11.409], [5.051, 9.316, 10.587], [0.956, 10.842, 10.565], [8.516, 3.276, 5.156], [0.943, 3.055, 7.642], [0.918, 11.551, 7.594], [0.99, 7.599, 10.137], [3.652, 6.177, 5.74], [10.671, 9.393, 10.306], [5.844, 8.576, 1.42]], "Pb": [[3.251, 0.594, 7.337], [9.996, 10.207, 5.49], [1.259, 9.15, 2.902], [9.398, 7.274, 1.188], [3.733, 8.768, 8.645], [7.988, 4.883, 10.398], [2.006, 5.17, 7.899], [5.16, 9.612, 5.197], [10.912, 7.378, 8.877], [1.274, 1.455, 3.106], [4.716, 6.721, 2.686]], "Ta": [[6.785, 1.509, 6.039], [4.771, 4.616, 5.863], [9.418, 4.429, 3.869], [8.573, 10.353, 10.068], [5.059, 2.58, 3.38], [10.068, 11.322, 1.466], [8.307, 4.35, 6.846], [8.905, 2.308, 0.927], [0.868, 5.241, 2.514], [2.939, 5.314, 11.751], [0.497, 8.825, 11.426], [5.124, 11.313, 10.461], [7.199, 7.627, 7.983], [1.963, 11.407, 0.563], [11.584, 11.052, 9.056], [11.347, 2.932, 8.732], [5.457, 2.85, 11.467], [6.984, 10.057, 1.393], [8.219, 7.284, 4.625], [5.961, 7.663, 11.35]]}}, "run_times": ["melt and quench on the learned potential PET-MAD-S 1.6 (with VASP's single points, to correct its pressure), 6 runs (101 to 104 atoms): 8,471 to 11,516 s each on 4 vCPUs (AMD EPYC).", "r²SCAN+rVV10 relaxation in VASP, 6 runs (101 to 104 atoms): 1,414 to 4,943 s each on 16 vCPUs (AMD EPYC, Intel Xeon).", "r²SCAN response to a field in VASP, 4 runs (101 to 104 atoms): 1,545 to 4,939 s each on 16 vCPUs (AMD EPYC, Intel Xeon).", "r²SCAN response to a field in VASP (again, by damped steps, as the Born charges had missed their sum rule), 4 runs (101 to 104 atoms): 2,943 to 10,040 s each on 16 vCPUs (AMD EPYC, Intel Xeon).", "r²SCAN+rVV10 force constants in VASP, 4 runs (101 to 104 atoms): 984 to 2,334 s each on 16 vCPUs (AMD EPYC, Intel Xeon).", "r²SCAN+rVV10 elastic constants in VASP, 6 runs (101 to 104 atoms): 1,687 to 3,478 s each on 16 vCPUs (AMD EPYC, Intel Xeon).", "HSE06 levels in VASP, 4 runs (101 to 104 atoms): 395 to 584 s each on 16 vCPUs (AMD EPYC).", "r²SCAN optical spectrum in VASP, 4 runs (101 to 104 atoms): 680 to 1,572 s each on 16 vCPUs (AMD EPYC, Intel Xeon)."]}